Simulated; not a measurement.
{"formula": "Ba7Mg2Au2", "space_group": "Cmmm", "property": "electric field gradients and quadrupole couplings", "method": {"name": "r²SCAN", "program": "dft", "known_error": "These runs use the DFT code's usual PAW data, as the ground state did."}, "notes": ["The gradients are for atoms at rest. Vzz is the tensor's principal value of largest size. A coupling is the size of eQVzz/h, for the isotope's tabulated quadrupole moment Q (Stone, IAEA, INDC(NDS)-0833, 2021). A site's number counts its element's sites in the structure's order.", "Spin–orbit coupling is left out, which can move the gradients at and beside Au. In our tests it moved some heavy elements' by next to nothing, and Bi's in Bi₂Se₃ by over half.", "The remaining notes are on the crystal's structure and ground state.", "r²SCAN can give a metal moments that are too large, or that the real one lacks, and can choose the wrong order."], "caution": "Some of these results are doubtful; see the notes after them.", "values": {"sites": {"Ba1": {"Vzz_1e21_V_per_m2": -2.73, "asymmetry": 0.09, "isotope": "137Ba", "quadrupole_coupling_size_MHz": 15.6, "highest_NQR_line_MHz": 7.8}, "Ba2": {"Vzz_1e21_V_per_m2": 3.4, "asymmetry": 0.23, "isotope": "137Ba", "quadrupole_coupling_size_MHz": 19.4, "highest_NQR_line_MHz": 9.78}, "Ba3": {"Vzz_1e21_V_per_m2": -4.61, "asymmetry": 0.56, "isotope": "137Ba", "quadrupole_coupling_size_MHz": 26.3, "highest_NQR_line_MHz": 13.8}, "Mg": {"Vzz_1e21_V_per_m2": -0.32, "asymmetry": 0.84, "isotope": "25Mg", "quadrupole_coupling_size_MHz": 1.56, "highest_NQR_line_MHz": 0.424}, "Au": {"Vzz_1e21_V_per_m2": -17.2, "asymmetry": 0.04, "isotope": "197Au", "quadrupole_coupling_size_MHz": 227, "highest_NQR_line_MHz": 113}}}, "structure": {"cell": {"a": 9.508, "b": 13.129, "c": 8.289}, "sites": [["Ba", "2a", 0, 0, 0], ["Ba", "4l", 0, 0.5, 0.2427], ["Ba", "8m", 0.25, 0.25, 0.2557], ["Mg", "4h", 0.1599, 0, 0.5], ["Au", "4i", 0, 0.2895, 0]], "relaxed_in": "r²SCAN", "starting_structure": "a calculated one from the Alexandria database"}, "ground_state": {"method": "r²SCAN", "program": "dft", "energy_above_hull_meV_per_atom": null, "magnetic_order": "ferrimagnetic"}, "notes_on_the_results": {"notes": ["Among the atoms of Au, Vzz lies along 2 different directions.", "By Löwdin's projections in the DFT code, Au's d orbitals hold 9.67 electrons, and dxy + dx²−y² − (dxz + dyz)/2 − dz² is −0.02, with z along the axis of Vzz. These counts move charge from anions to cations, so they compare only between sites with like neighbours, and to about 0.03 electron. A positive imbalance makes Vzz more positive, but uneven p orbitals, which aren't counted, often outweigh it.", "The gradient at Au is less sure than the known error says. Those of linear gold(I) were 11 to 38% too small, and those of square-planar gold(III) up to 1.9 mm/s off, most of all where the measured one is near zero.", "At Ba1, Ba2, Ba3 and Mg, a coarser mesh of k-points may change the gradient by up to a quarter, or by 0.04 × 10²¹ V/m² where it is small.", "The gradients are those of the magnetic state, whose order, uneven filling of the orbitals or slight distortion can give a site a gradient or an asymmetry that the structure's symmetry forbids. Where it makes a site's atoms differ, the largest is given. Vzz runs from −17.2 to −14.5 at Au, from −2.73 to −2.07 at Ba1, from −4.61 to −3.90 at Ba3 and from −0.32 to −0.29 at Mg. An NQR line leaves out the hyperfine field of that order, which would split it.", "Where the asymmetry is near 1, Vzz's sign and axis say little.", "The remaining notes are on the crystal's structure and ground state.", "In its magnetic order, a distortion shifts atoms by up to 0.02 Å, which is averaged out in the structure that is given.", "We don't give the energy above the hull, which is in doubt."]}, "run_times": {"this_property": ["r²SCAN single point with electric field gradients (22 atoms, 196 k-points, spin-polarised): 27 min on 16 vCPUs (Intel Xeon).", "r²SCAN single point with electric field gradients on a coarser k-mesh as a check (22 atoms, 90 k-points, spin-polarised): 12 min on 16 vCPUs (Intel Xeon).", "r²SCAN single point, with its SCF unconverged (22 atoms, 90 k-points, spin-polarised): 19 min on 16 vCPUs (Intel Xeon).", "r²SCAN single point (22 atoms, 90 k-points, spin-polarised): 43 min on 32 vCPUs (Intel Xeon).", "Together these used 38 vCPU-hours."]}}